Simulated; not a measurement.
{"formula": "YAu2Al4Si", "space_group": "P4/nmm", "property": "optical response and colour of a metal", "method": {"name": "r²SCAN", "program": "dft", "known_error": "In our tests on 21 metals, its reflectance near 633 nm missed the measured one by 4 percentage points in the median, but by 19 to 28 in copper, TiN and AuAl₂, and in an earlier test by 38 in VN."}, "notes": ["The spectrum is that of independent particles, without local fields or spin–orbit coupling. The free electrons' damping isn't calculated, but taken as 0.1 eV. The transitions between bands are smeared by 0.1 eV, and their lifetimes, which would smooth peaks and dips, are left out.", "A reflectance is a flat surface's at normal incidence, and the colour is that of its mirror reflection in daylight. They and ε are means over polarisations. The film is free-standing and has that mean ε, and the sunlight is AM1.5G. The sphere is far smaller than the wavelength, and a value for a range is a mean over photon energy. The dip is the lowest clear local minimum from 390 to 750 nm, and its place is only rough.", "r²SCAN puts the filled d bands of Au too high, so any transitions from them begin too low, in a true metal by some tenths of an eV.", "The lowest plasmon is taken as the first energy at which ε₁ rises through zero with an ε₂ under 2, or under 5 if that zero is sharp. The strongest peak of energy loss can lie far higher. Over 8 eV ε₁ often grazes zero, so the plasmon can be many eV wide, and another zero could have counted. Its energy hasn't been tested against measurement."], "structure": {"origin_choice": 2, "cell": {"a": 5.932, "c": 8.375}, "sites": [["Y", "2a", 0.75, 0.25, 0], ["Au", "2b", 0.75, 0.25, 0.5], ["Au", "2c", 0.25, 0.25, 0.1463], ["Al", "8j", 0.0009, 0.0009, 0.6805], ["Si", "2c", 0.25, 0.25, 0.8572]], "relaxed_in": "r²SCAN", "starting_structure": "a guess, made by putting other elements into another crystal's structure, and relaxing or resizing it with learned potentials"}, "values": {"unscreened_plasma_energy_of_free_electrons_eV": 4.3, "least_unscreened_plasma_energy_over_polarisations_eV": 3.85, "polarisation_of_plasmon_and_onset": "across c", "lowest_plasmon_eV": 15.12, "interband_onset_eV": null, "reflectance_percent": {"450 nm": 50, "550 nm": 52, "633 nm": 50, "650 nm": 50}, "permittivity_at_633_nm": {"ε1": 5.4, "ε2": 20}, "dip_in_reflectance": {"wavelength_nm": 670, "reflectance_percent": 50}, "interband_ε2": {"0.5 eV": 43, "0.75 eV": 40, "1 eV": 28, "1.25 eV": 23, "1.5 eV": 20, "2 eV": 20, "3 eV": 19, "5 eV": 7.4}, "colour_CIELAB": {"L*": 77, "a*": -2, "b*": 1, "C*": 3}, "sunlight_absorbed_by_an_opaque_piece_percent": 44, "daylight_through_a_10_nm_film_percent": 21, "width_of_hyperbolic_range_eV": 0.0, "absorption_of_a_small_sphere_in_water_um2_per_um3": {"400 to 700 nm": 12, "700 to 1350 nm": 6.0}, "mean_interband_ε2_from_800_to_2500_nm": 31}, "ground_state": {"method": "r²SCAN", "program": "dft", "energy_above_hull_meV_per_atom": 0, "magnetic_order": "none"}, "notes_on_the_results": {"notes": ["The free electrons' plasma energy is 4.30 eV (4.5 across c and 3.8 along c). The plasmon is given for light polarised across c, where the crystal conducts best. That polarisation's ε₁ first rises through zero at 1.42 eV, but with an ε₂ of 20 that is too damped to count as a plasmon. The lowest zero that is sharp, or has little loss, is the plasmon at 15.12 eV.", "For light polarised across c, the ε₂ of the transitions between bands is already over 1 at 0.3 eV, the lowest energy that is looked at, so no onset is given. A clear window, in which it stays under 1 just above the plasmon, is looked for only where the plasmon lies under 5 eV.", "The absorption of a small sphere of it in water has no strong, clear peak between 0.5 and 5 eV, but rises to 65 μm² per μm³ by 5 eV. The sphere's plasmon needs ε₁ near −3.5 and a small ε₂.", "From 1.02 eV to 1.41 eV, ε₁ is negative for one polarisation and positive for another, and that is the widest of several such stretches. But to count as hyperbolic it has to be larger in size than ε₂ in both, and no such range is 0.05 eV wide. Within that stretch it comes nearest at 1.23 eV, where ε is −3.7 + 22i across c and 4.6 + 28i along c."]}, "run_times": {"this_property": ["r²SCAN single point with independent-particle optics (16 atoms, 216 k-points, 162 bands, k·p interpolation between the k-points): 2.0 min on 4 vCPUs (AMD EPYC)."]}}